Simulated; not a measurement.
{"formula": "MgV2O2(BO3)", "space_group": "Pbam", "property": "band gap and magnetic moments under pressure", "method": {"name": "r²SCAN+U (U = 1 eV on V), from cells of slightly less and more volume with the shape and atoms relaxed, at 0 K", "program": "dft", "known_error": "In our tests of r²SCAN on nine mostly stiff crystals without moments, the gap's dE/d ln V was on average 1.0 eV from the measured one and its dE/dP 7 meV per GPa, though a soft crystal's error per GPa can be many times that, and those tests say nothing of a magnet's slopes."}, "notes": ["The remaining notes are on the crystal's structure and ground state.", "In our tests on oxides, the gap in r²SCAN with a U missed measured ones by 0.5 eV on average, and was about as often too wide as too narrow.", "r²SCAN+U can choose the wrong magnetic order, or give one to a crystal that really has none."], "caution": "Some of these results are doubtful; see the notes after them.", "structure": {"cell": {"a": 9.303, "b": 12.415, "c": 3.015}, "sites": [["Mg", "4g", 0.0019, 0.2785, 0], ["V", "2a", 0, 0, 0], ["V", "2d", 0, 0.5, 0.5], ["V", "4h", 0.2434, 0.1128, 0.5], ["B", "4h", 0.2269, 0.858, 0.5], ["O", "4g", 0.1116, 0.1436, 0], ["O", "4g", 0.1128, 0.5783, 0], ["O", "4h", 0.1249, 0.3554, 0.5], ["O", "4h", 0.1487, 0.7634, 0.5], ["O", "4h", 0.1547, 0.9556, 0.5]], "relaxed_in": "r²SCAN+U (U = 1 eV on V)", "starting_structure": "a guess, made by putting other elements into another crystal's structure, and relaxing or resizing it with learned potentials"}, "values": {"gap_slope_with_pressure_meV_per_GPa": 3.7, "gap_slope_with_log_volume_eV": -0.65, "least_direct_gap_slope_with_log_volume_eV": -0.76, "log_moment_slope_with_log_volume": 0.28, "hydrostatic_bulk_modulus_GPa": 175}, "ground_state": {"method": "r²SCAN+U", "program": "dft", "energy_above_hull_meV_per_atom": 0, "band_gap_eV": 0.33, "magnetic_order": "antiferromagnetic"}, "notes_on_the_results": {"notes": ["With 1% less and more volume (steps of 0.01 in ln V), and the shape and atoms relaxed, in the same magnetic order, the pressure changes by +1.79 and −1.72 GPa, which is a bulk modulus of 175 GPa. Each 1% of volume changes a by 0.30%, b by 0.26% and c by 0.43%.", "The r²SCAN+U gap changes by +6 meV when squeezed and by −7 meV when stretched, so dE/d ln V is −0.65 eV and dE/dP is 3.7 meV per GPa.", "The least direct gap changes by +7 meV when squeezed and by −8 meV when stretched, so its dE/d ln V is −0.76 eV and its dE/dP is 4.4 meV per GPa.", "The integral of the spin density's size, which is 0.54 μB per atom, changes by −0.29% when squeezed and by +0.28% when stretched, so d ln m/d ln V is 0.28.", "A slope of under 1 eV in the volume is within the method's error, so even its sign is unsure.", "The remaining notes are on the crystal's structure and ground state.", "In its magnetic order, a distortion shifts atoms by up to 0.09 Å, which is averaged out in the structure that is given."]}, "run_times": {"this_property": ["r²SCAN+U relaxation in a fixed cell, 6 runs (72 atoms, 60 k-points, spin-polarised): from 1.7 min (4 steps) to 8.1 min (5 steps) on 16 vCPUs, summing to 28 min.", "r²SCAN+U single point with band energies, 3 runs (72 atoms, 60 k-points, bands at 28 k-points, spin-polarised): 64 s to 3.5 min each on 16 vCPUs, summing to 7.6 min.", "Together these used 9.6 vCPU-hours."]}}